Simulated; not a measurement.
{"formula": "BaCaCuO3", "space_group": "C2/m", "property": "magnetic ordering temperature, exchange couplings and magnons", "method": {"name": "r²SCAN linear response, with a classical Monte Carlo", "program": "The DFT code and UppASD 6.0.2", "known_error": "On insulators it came within a fifth of the measured ordering temperature for 10 of 16 in our first test, but within a quarter for only 3 of 11 in a second, where it gave 0.5 to 5 times the measured one."}, "notes": ["The spins are turned slightly, with all the electrons free to relax, and the energy is mapped on E = −Σ J e·e over pairs of unit vectors, so a positive J favours parallel spins.", "The response is on a k-mesh of 60 points, with 252 empty bands and a smearing of 0.05 eV.", "The response leaves out the U with which the crystal was relaxed.", "The Curie–Weiss temperature is much rougher than an ordering temperature, and can have the wrong sign where couplings compete.", "A coupling's neighbours are the number of such pairs that an atom of its first site has, on average.", "With the same couplings, quantum spins S would have mean-field and Curie–Weiss temperatures (S + 1)/S times as large as these classical ones.", "On Cu, r²SCAN's magnons are probably too high, as Sr₂CuO₂Cl₂'s are by over half.", "The remaining notes are on the crystal's structure and ground state.", "In our tests on ten oxides and oxychlorides of divalent Cu, the gap in r²SCAN with a U missed measured ones by 0.4 eV on average, and was from 1.0 too narrow to 0.4 too wide.", "r²SCAN+U can choose the wrong magnetic order, or give one to a crystal that really has none."], "caution": "Some of these results are doubtful; see the notes after them.", "structure": {"cell": {"a": 13.048, "b": 3.909, "c": 7.135, "beta": 105.4}, "sites": [["Ba", "4i", 0.145, 0, 0.0773], ["Ca", "4i", 0.1488, 0, 0.5687], ["Cu", "4i", 0.4981, 0, 0.7131], ["O", "4i", 0.001, 0, 0.286], ["O", "4i", 0.3412, 0, 0.6483], ["O", "4i", 0.3474, 0, 0.2018]], "relaxed_in": "r²SCAN+U (U = 3 eV on Cu)", "starting_structure": "a calculated one from the Alexandria database"}, "values": {"neel_temperature_K": null, "mean_field_temperature_K": 460, "curie_weiss_temperature_K": -339, "model_keeps_the_order": true, "magnon_bandwidth_meV": 488, "fastest_magnon_speed_km_per_s": 290, "mean_spins_with_what_they_induce_μB": {"Cu": 0.55}, "chief_couplings": [{"pair": "Cu–Cu", "distance_Å": 3.05, "neighbours": 1, "spins": "opposed", "J_meV": -0.6}, {"pair": "Cu–Cu", "distance_Å": 3.91, "neighbours": 2, "spins": "opposed", "J_meV": -50.7}, {"pair": "Cu–Cu", "distance_Å": 4.08, "neighbours": 1, "spins": "opposed", "J_meV": -0.35}, {"pair": "Cu–Cu", "distance_Å": 6.67, "neighbours": 1, "spins": "parallel", "J_meV": -0.1}, {"pair": "Cu–Cu", "distance_Å": 6.67, "neighbours": 1, "spins": "opposed", "J_meV": -0.04}, {"pair": "Cu–Cu", "distance_Å": 7.82, "neighbours": 2, "spins": "parallel", "J_meV": 8.0}]}, "ground_state": {"method": "r²SCAN+U", "program": "dft", "energy_above_hull_meV_per_atom": 41, "magnetic_order": "antiferromagnetic"}, "notes_on_the_results": {"notes": ["In this calculation it is an insulator.", "All of one atom's couplings add up to: Cu +119 meV. In such a sum each counts as positive where it favours this order. The model fades them out between 7 and 14 Å, and each sum is of the faded ones, though the chief couplings are given whole. In the model, parallel spins lie 103 meV per spin above this order, with the structure held.", "This order isn't quite stable in the model, but cooling it in UppASD finds nothing that is lower by a thousandth of its energy.", "In a classical Monte Carlo (UppASD) it orders at 54 K, against 460 K in mean field. Its couplings of over a twentieth of the strongest join the spins only into chains. The Monte Carlo's figure then rests on what little holds the order together, and on the shape of the sample that was simulated, so it isn't given as a value. Whether and where the real crystal orders would also depend on quantum fluctuations and on the anisotropy, which is left out.", "The magnons are from linear spin-wave theory without anisotropy. The long waves' speed in the slowest direction couldn't be settled."]}, "run_times": {"this_property": ["r²SCAN single point (24 atoms, 48 k-points, spin-polarised, light settings): 25 s on 16 vCPUs (AMD EPYC).", "r²SCAN single point with exchange couplings (24 atoms, 60 k-points, spin-polarised): 8.3 min on 16 vCPUs (AMD EPYC).", "UppASD, classical Heisenberg Monte Carlo temperature scan with the model's ground state and spin waves (4 spins and 256 couplings per cell, supercells of some thousands of spins): 22 s on 16 vCPUs (AMD EPYC).", "Together these used 2.4 vCPU-hours."]}}